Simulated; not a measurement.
{"formula": "C12H8F12I2N2", "space_group": "P-1", "property": "effective masses", "method": {"name": "r²SCAN+rVV10 without spin–orbit coupling or phonons, as the bare bands' conductivity masses, averaged over each edge's carriers at 300 K", "program": "The DFT code and BoltzTraP2 26.3.1"}, "notes": ["A carrier's mass is the harmonic mean over directions.", "The distance to the next band is the least at one k-point, among the states within 0.1 eV of the edge.", "A density-of-states mass gives the effective density of states at 300 K, and can lie under the conductivity mass where a band isn't parabolic.", "Spin–orbit coupling on its heavy atoms can change the masses markedly.", "Values are capped at 50 mₑ. A heavier mass is only rough, and the interpolation's noise can make it far too light.", "Coordinates of k are in the reciprocal axes of the conventional cell.", "The remaining notes are on the crystal's structure and ground state.", "In a crystal of molecules, the gap in r²SCAN+rVV10 was typically 35 to 45% narrower than by G₀W₀ in our tests.", "With spin–orbit coupling a gap in r²SCAN+rVV10 is usually too narrow, so it needn't be nearer the real one than the gap without."], "caution": "Some of these results are doubtful; see the notes after them.", "values": {"electron_mass_mₑ": 9.3, "electron_masses_by_direction_mₑ": {"at 5° from [1−1−1]": 4.8, "at 12° from a": 9.2, "at 22° from the normal to the ac plane": "over 50"}, "electron_density_of_states_mass_mₑ": 8.7, "effective_density_of_conduction_states_at_300_K_per_cm3": 6.5e+20, "conduction_bottom_at": "zone-boundary point k = (0.5, 0, 0.5)", "distance_to_the_next_conduction_band_eV": 0.22, "hole_mass_mₑ": 36, "hole_masses_by_direction_mₑ": {"at 9° from a": 20, "at 22° from [011]": 47, "at 22° from [01−1]": "over 50"}, "hole_density_of_states_mass_mₑ": 17, "effective_density_of_valence_states_at_300_K_per_cm3": 1.7e+21, "valence_top_at": "Γ", "distance_to_the_next_valence_band_eV": 0.0}, "structure": {"cell": {"a": 5.194, "b": 6.682, "c": 13.685, "alpha": 74.67, "beta": 84.75, "gamma": 73.86}, "sites": [["C", "2i", 0.02, 0.29, 0.0964], ["C", "2i", 0.0323, 0.7369, 0.3245], ["C", "2i", 0.0617, 0.0356, 0.5405], ["C", "2i", 0.1518, 0.8329, 0.396], ["C", "2i", 0.2998, 0.1844, 0.0834], ["C", "2i", 0.3507, 0.0532, 0.0039], ["H", "2i", 0.2401, 0.9303, 0.0247], ["H", "2i", 0.2777, 0.1593, 0.9305], ["H", "2i", 0.3751, 0.0816, 0.157], ["H", "2i", 0.408, 0.309, 0.0621], ["N", "2i", 0.2031, 0.6237, 0.8941], ["I", "2i", 0.3496, 0.5729, 0.2359], ["F", "2i", 0.1003, 0.4016, 0.6203], ["F", "2i", 0.1421, 0.1036, 0.7381], ["F", "2i", 0.227, 0.1558, 0.4925], ["F", "2i", 0.2039, 0.8593, 0.6056], ["F", "2i", 0.2919, 0.9664, 0.339], ["F", "2i", 0.3194, 0.6696, 0.4587]], "relaxed_in": "r²SCAN+rVV10", "starting_structure": "a measured one from the Crystallography Open Database"}, "ground_state": {"method": "r²SCAN+rVV10", "program": "dft", "energy_above_hull_meV_per_atom": 312, "magnetic_order": "none"}, "notes_on_the_results": {"notes": ["Electrons, whose edge lies at the zone-boundary point k = (0.5, 0, 0.5): 4.81 mₑ at 5° from [1−1−1], 9.15 at 12° from a and 190 at 22° from the normal to the ac plane, with a harmonic mean of 9.31. Their density-of-states mass, with all bands and valleys, is 8.72 mₑ. At the edge's own wavevector, the next band lies 0.35 eV higher. Among the states within 0.1 eV of the edge, that vertical distance falls to about 0.22 eV.", "Holes, whose edge lies at Γ: 19.5 mₑ at 9° from a, 46.8 at 22° from [011] and 91 at 22° from [01−1], with a harmonic mean of 35.8. Their density-of-states mass, with all bands and valleys, is 16.7 mₑ. At the edge's own wavevector, the next band lies 0.04 eV lower. Among the states within 0.1 eV of the edge, that vertical distance falls to zero.", "With spin–orbit coupling the valence top is at a point near k = (0.04, 0.17, 0.5), so the holes' masses may differ from these.", "A check of the slopes at some points suggests that the interpolation makes the holes about 14% too heavy."], "on_the_method": {"known_error": "We have no test on crystals of molecules or on bands as narrow as its electrons' and holes', whose masses depend strongly on the functional, and whose real carriers often hop as small polarons."}}, "run_times": {"this_property": ["r²SCAN+rVV10 single point with band energies, 5 runs (36 atoms, 24 k-points): from 5 s (bands at 1 k-point) to 28 s (bands at 320 k-points) on 16 vCPUs, summing to 89 s.", "BoltzTraP2, band interpolation and Boltzmann transport (36 atoms, 6 bands, 327 irreducible k-points): 6 s on 4 vCPUs (AMD EPYC).", "Together these used 24 vCPU-minutes."]}}